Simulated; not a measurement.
{"formula": "InF3", "space_group": "R-3c", "property": "point defect", "of": {"defect": "Sn on In's site"}, "method": {"name": "HSE06 supercell at one k-point, with the atoms held where r²SCAN left them after a search in PBEsol, and corrected for its size", "program": "VASP 6.6.1, with our DFT code for the band gap and the permittivities, and pydefect 0.10.1 for the correction"}, "notes": ["Charges from +1 to −1 were calculated, in a supercell of 64 atoms whose images lie 10.6 Å apart. There, at one mean-value k-point, away from Γ, VASP relaxed ten defect structures with PBEsol, and then, with r²SCAN, the best at each charge that the defect held. A relaxation stops, often at its first step in the second functional, once it is predicted to gain under 4 meV more in the first or 8 meV in the second, and that gain is counted. One that runs out of steps may have up to 50 meV left. The size correction (after Kumagai and Oba) uses a static permittivity of 5.8 to 6.5 by axis.", "Only the nearest neighbours are listed, so longer bonds may be left out.", "The remaining notes are on the crystal's structure and ground state.", "The gap of a halide in r²SCAN is typically 25 to 35% too narrow, by our tests."], "caution": "Some of these results are doubtful; see the notes after them.", "structure": {"cell": {"a": 5.294, "c": 14.604}, "sites": [["In", "6b", 0, 0, 0], ["F", "18e", 0.3667, 0, 0.25]], "relaxed_in": "r²SCAN", "starting_structure": "a measured one from the Crystallography Open Database"}, "values": {"host_band_gap_eV": 6.45, "stable_charges": null, "transition_levels": [{"charges": "+1/-1", "above_valence_band_eV": null, "below_conduction_band_eV": null}]}, "ground_state": {"method": "r²SCAN", "program": "our DFT code", "energy_above_hull_meV_per_atom": 0, "magnetic_order": "none"}, "notes_on_the_results": {"notes": ["VASP then ran HSE06 on three of the defect's structures and on the perfect cell, with the atoms held. Those are the states that were stable in r²SCAN or might become so, and the hybrid hasn't tested any other charge. The valence-band top is the perfect cell's highest level, moved by r²SCAN's step from its k-point to the true top, and the gap of 6.5 eV is HSE06's by our DFT code.", "As the Fermi level rises through the gap, the defect's charge seems to go from +1 to −1. (+1/−1) isn't settled: at a charge of 0, the study in r²SCAN, with self-interaction taken out, traps its electron, and the hybrid binds it less than that study does, and by under 0.6 eV if at all, on a structure from that study. Whatever that state's energy, the charges +1 and −1 cross 5.92 eV above the valence-band top and 0.54 eV below the conduction-band bottom, so the donor level is at least that deep. The charge of −1 may not be stable at all, since the state at a charge of 0 may lie lower.", "Counting from the valence-band top, the study from r²SCAN's energies, in the same gap, has (+1/0) at 4.92 eV. That study's energy at a charge of 0 isn't plain r²SCAN's, whose self-interaction tends to spread a carrier. The trapped electron's energy is taken from its orbital, as calculated in the same structure without that carrier. Not all of that study's levels are settled.", "At a charge of +1, it has 6 F at 1.98 Å, where In had 6 F at 2.08 Å. At a charge of −1, it has 6 F at 2.32 Å, where In had 6 F at 2.08 Å.", "With self-interaction taken out, the study in r²SCAN traps an electron 1.54 eV from the conduction-band bottom, at a charge of 0. Methods can differ by half an eV or more on such a carrier, even on one structure.", "These further numbers aren't settled. A state at a charge of 0 isn't counted, since a carrier is bound less than in r²SCAN with its self-interaction taken out. If it is counted, then by HSE06's own states, at +1, 0 and −1, the metastable (+1/0) lies 0.45 eV below the conduction-band bottom.", "No starting structure put a second electron into the first one's distortion, so a state with two may lie lower than any here, which would deepen its level or add one.", "HSE06 often makes so wide a gap too narrow, by a few tenths of an eV or, in the widest, by over 2 eV, so levels may lie further from one edge or both than is given, and one just inside the true gap may be missed."], "on_the_method": {"known_error": "Twenty donors' levels were 0.13 eV from measured ones on average, but the eight deeper than 0.1 eV were 0.3 off and the worst 1.2."}}, "run_times": {"this_property": ["Our DFT code, r²SCAN single point (8 atoms, 108 k-points): 9 s on 4 vCPUs (Intel Xeon Platinum 8375C).", "Our DFT code, HSE06 single point with band energies (8 atoms, 50 k-points, bands at 2 k-points): 12 s on 16 vCPUs (AMD EPYC).", "Our DFT code, r²SCAN single point with band energies (8 atoms, 196 k-points, bands at 4 k-points): 7 s on 4 vCPUs (AMD EPYC).", "Our DFT code, r²SCAN DFPT Γ-point phonons, permittivity and Born charges with their ground state (8 atoms, 108 k-points, further k-points of its own for the field's response): 16 s on 16 vCPUs (AMD EPYC).", "pydefect, finite-size charge corrections, 15 runs: 2 to 3 s each on 4 vCPUs, summing to 39 s.", "Its runs, timed or not, include those on the perfect crystal, and the semilocal search for the defect's structures."]}}